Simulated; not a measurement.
{"formula": "BaSr3Ca2Mo2O12", "space_group": "R3m", "property": "refractive index and optical absorption", "method": {"name": "r²SCAN by independent particles, moved to HSE06's gap, without excitons, local fields, phonons or spin–orbit coupling", "program": "dft", "known_error": "In our tests on 54 crystals with direct gaps over 1.2 eV, it missed the refractive index measured below the gap by 3% on average, while Abbe numbers were about a quarter too high, and absorption near the edge was often only half the measured."}, "notes": ["The onsets share the error of HSE06's gap. In our tests on 25 oxides of early transition metals to which it gave 2 to 4 eV, HSE06 missed the measured gap, mostly an edge of absorption, by 0.4 eV on average, and was usually too wide.", "Coordinates of k are in the reciprocal axes of the conventional cell.", "The remaining notes are on the crystal's structure and ground state.", "The gap in r²SCAN is typically 20 to 30% too narrow, by our tests."], "structure": {"cell": {"a": 5.842, "c": 28.94}, "sites": [["Ba", "3a", 0, 0, -0.0011], ["Sr", "3a", 0, 0, 0.2416], ["Sr", "3a", 0, 0, 0.4948], ["Sr", "3a", 0, 0, 0.7472], ["Ca", "3a", 0, 0, 0.1242], ["Ca", "3a", 0, 0, 0.6242], ["Mo", "3a", 0, 0, 0.3753], ["Mo", "3a", 0, 0, 0.8747], ["O", "9b", 0.1568, 0.8432, 0.3394], ["O", "9b", 0.1559, 0.8441, 0.8376], ["O", "9b", 0.1798, 0.8202, 0.58], ["O", "9b", 0.1822, 0.8178, 0.0823]], "relaxed_in": "r²SCAN", "starting_structure": "a calculated one from the Materials Project"}, "values": {"refractive_index_at_long_wavelengths": 2.11, "electronic_permittivity": 4.44, "refractive_index_at_589_nm": 2.19, "refractive_index_at_589_nm_by_polarisation": {"across c": 2.19, "along c": 2.18}, "birefringence_at_long_wavelengths": 0.006, "birefringence_at_589_nm": 0.008, "abbe_number": 18, "onset_of_direct_absorption_at_1_per_μm_eV": 3.7, "onset_above_band_gap_eV": 0.27, "onset_of_direct_absorption_at_10_per_μm_eV": 4.06, "direct_absorption_at_589_nm_per_μm": 0, "efficiency_of_an_ideal_solar_cell_0.5_μm_thick_by_direct_absorption_percent": 0.6}, "ground_state": {"method": "r²SCAN", "program": "dft", "energy_above_hull_meV_per_atom": 52, "magnetic_order": "none"}, "notes_on_the_results": {"notes": ["Every transition is moved up by 0.97 eV, which makes the least direct gap 3.50 eV, as in HSE06. The band gap in HSE06 is 3.43 eV, and without phonons nothing is absorbed between the two.", "The transition across r²SCAN's least direct gap, at the zone-boundary point k = (0, 0.5, 1), is weak: its Kane energy 2|p|²/m is 0.01 eV, as a mean over polarisations (0.02 across c and 0.00 along c). The first transition at that point whose mean Kane energy is 1 eV or more lies 0.55 eV higher.", "Some polarisation reaches 1 per μm at 3.66 eV, and at 3.81 eV all of them do, a spread of 0.15 eV. By axis, it is first reached at 3.66 eV across c and 3.81 eV along c.", "Up to 11 eV, the mean ε₂, smoothed, has peaks of 8.3 at 5.0 eV, 4.7 at 5.8 eV and 7.3 at 9.2 eV."]}, "run_times": {"this_property": ["HSE06 single point (20 atoms, 32 k-points): 16 s on 16 vCPUs (AMD EPYC).", "r²SCAN single point with independent-particle optics, 2 runs (20 atoms, 64 k-points): 26 s (1 k-point for the optics, 72 empty bands) and 8.4 min (101 empty bands) on 4 vCPUs (AMD EPYC).", "Together these used 40 vCPU-minutes."]}}